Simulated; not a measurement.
{"formula": "CsSnI3", "space_group": "Pnma", "property": "relaxed structure and ground state", "method": {"name": "vdW-DF3-opt2", "program": "VASP 6.6.1", "in_general": "The crystal is relaxed with density functional theory in VASP, a plane-wave PAW code, using vdW-DF3-opt2, a nonlocal van der Waals functional, with spin. DFT starts from a learned potential's guess (PET-MAD or PET-OMat) where that lies near the starting structure, and from the starting structure too where the guess goes far. A few collinear magnetic orders are tried wherever a moment survives, and the relaxation keeps the starting symmetry unless such an order lowers it. All this is at 0 K, for perfectly ordered crystals, without zero-point energy, spin–orbit coupling or a Hubbard U. VASP gives the energies, forces and stresses, and our own optimiser moves the atoms and the cell, with the stress corrected for the finite cutoff.", "caveats": ["Spin–orbit coupling, which is left out, may narrow this gap. In our tests on 207 iodides, pooled over methods from PBE and r²SCAN to hybrids and G₀W₀, it took 0.2 eV off the gap in the median, and up to 0.5.", "Two forms have this group. This is the yellow one, and the black perovskite is calculated apart."]}, "structure": {"cell": {"a": 10.355, "b": 4.713, "c": 17.598}, "sites": [["Cs", "4c", 0.0846, 0.25, 0.1704], ["Sn", "4c", 0.3423, 0.25, 0.9388], ["I", "4c", 0.2016, 0.25, 0.7883], ["I", "4c", 0.338, 0.25, 0.5004], ["I", "4c", 0.466, 0.25, 0.1167]], "relaxed_in": "vdW-DF3-opt2", "starting_structure": "a measured one from the Crystallography Open Database", "before_relaxation": {"space_group": "Pnma", "cell": {"a": 10.349, "b": 4.763, "c": 17.684}, "sites": [["Cs", "4c", 0.0862, 0.25, 0.1696], ["Sn", "4c", 0.343, 0.25, 0.937], ["I", "4c", 0.204, 0.25, 0.7913], ["I", "4c", 0.3334, 0.25, 0.4993], ["I", "4c", 0.4694, 0.25, 0.1182]]}}, "values": {"volume_Å3_per_atom": 42.94, "density_g_per_cm3": 4.89, "formation_energy_eV_per_atom": -0.985, "band_gap_eV": 1.98, "least_direct_gap_eV": 2.04, "magnetic_order": "none"}, "measured": ["Measured at 300 K: a = 10.349 Å, b = 4.763 Å and c = 17.684 Å (Chung et al., Journal of the American Chemical Society, 2012; COD 4117956). The relaxed volume is 1.5% smaller. In the measured cell, the relaxed fractional coordinates put every atom within 0.06 Å of its measured place."], "notes_on_the_results": {"notes": ["Relaxed CsSnI₃: space group Pnma, 20 atoms in the primitive cell, 42.94 Å³ per atom, 4.89 g/cm³", "Neighbours: Cs has 9 I at 3.84 to 4.06 Å. Sn has 6 I at 3.02 to 3.38 Å [SnI₆ octahedron, uneven bonds, angles 85 to 95°]. I1 has 1 Sn at 3.02 Å and 4 Cs (2 at 3.84 and 2 at 3.86 Å). I2 has 2 Sn at 3.20 Å (95° apart) and 3 Cs (2 at 3.89 and 1 at 3.94 Å). I3 has 3 Sn (2 at 3.23 and 1 at 3.38 Å) and 2 Cs at 3.94 and 4.06 Å.", "Formation energy: −0.985 eV per atom, from bcc Cs (space group Im-3m), white Sn (space group I4_1/amd; vdW-DF3-opt2 puts this form 13 meV per atom lower than grey Sn) and solid I₂ (space group Cmce).", "Magnetism: no moments survive from a start with parallel spins.", "Band gap (vdW-DF3-opt2): 1.98 eV, indirect, from a point near k = (0, 0.17, 0) to the zone-boundary point k = (0.5, 0, 0.5). The least direct gap is 2.04 eV, at a point near k = (0.4, 0, 0). Spin–orbit coupling, which is left out, may narrow this gap. In our tests on 207 iodides, pooled over methods from PBE and r²SCAN to hybrids and G₀W₀, it took 0.2 eV off the gap in the median, and up to 0.5. Here k is in the reciprocal axes of the conventional cell."]}, "run_times": {"this_calculation": ["VASP, vdW-DF3-opt2 single point (20 atoms, 6 k-points, spin-polarised, light settings): 70 s on 32 vCPUs (Intel Xeon).", "The learned potential PET-OMat, finite-difference Hessian to precondition DFT's relaxation, 2 runs (20 atoms): 10 to 13 s each on 4 vCPUs (Intel Xeon).", "VASP, vdW-DF3-opt2 relaxation, 2 runs (20 atoms): 5.1 min (6 k-points, 5 steps) and 5.9 min (30 k-points, 3 steps) on 32 vCPUs (AMD EPYC).", "VASP, vdW-DF3-opt2 single point with band energies (20 atoms, 12 k-points, bands at 65 k-points): 9.1 min on 32 vCPUs (AMD EPYC).", "Together these used 11 vCPU-hours."]}}